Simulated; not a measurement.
{"formula": "CaTiTeO6", "space_group": "P312", "property": "second-order optical susceptibility", "method": {"name": "r²SCAN perturbation theory to third order, for the electrons at low frequency with the ions held", "program": "The DFT code, with our own scripts for the figures over directions", "known_error": "In our tests on 17 crystals with gaps over 1.5 eV in r²SCAN, a main entry was typically 15% from the one measured with infrared light and at worst 3 times it, in NaNO₂, and small entries were far rougher."}, "notes": ["The response has local fields but no excitons, and keeps r²SCAN's own gap, which is about 3.1 eV on its k-mesh, though a mesh can miss the band edges.", "d is half of χ⁽²⁾, in Voigt's notation with x along a and z along c. Symmetry, and Kleinman's at low frequency, gives the entries that aren't listed, and all change sign in the inverted crystal.", "A powder's d is Kurtz and Perry's root mean square over orientations, which ignores phase matching. The largest d is a size, without its sign.", "Miller's ratio is the powder's d over the cube of the mean linear susceptibility.", "A direction in square brackets is a lattice vector's.", "The values leave out spin–orbit coupling.", "The remaining notes are on the crystal's structure and ground state.", "In a wide-gap oxide of Ti, V, Nb, Ta, Mo or W, the gap in r²SCAN is typically 0 to 15% below the measured edge of absorption, by our tests."], "structure": {"cell": {"a": 5.16, "c": 5.007}, "sites": [["Ca", "1a", 0, 0, 0], ["Ti", "1d", "1/3", "2/3", 0.5], ["Te", "1f", "2/3", "1/3", 0.5], ["O", "6l", 0.3758, 0.0061, 0.7131]], "relaxed_in": "r²SCAN", "starting_structure": "a calculated one, made by putting other elements into a structure from the Materials Project or the Crystallography Open Database and relaxing it with the learned potential PET-OMat"}, "values": {"powder_d_pm_per_V": 2.31, "largest_d_with_pump_and_harmonic_polarised_alike_pm_per_V": 3.35, "light_polarised_for_that_d": "along [1 −1 0]", "d_pm_per_V": {"d22": 3.35}, "refractive_indices_for_light_polarised": {"across c": 2.082, "along c": 1.752}, "miller_ratio_pm_per_V": 0.094}, "ground_state": {"method": "r²SCAN", "program": "dft", "energy_above_hull_meV_per_atom": 0, "magnetic_order": "none"}, "run_times": {"this_property": ["r²SCAN DFPT Raman tensors and χ⁽²⁾ with their ground state (9 atoms, 3×3×3 k-mesh, 4×4×4 k-mesh for the density and further k-points of its own for the field's response): 37 s on 16 vCPUs (Intel Xeon)."]}}